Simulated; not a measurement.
{"formula": "Cs3Au2Br11", "space_group": "P2_1/c", "property": "orbital make-up of the electronic states", "method": {"name": "r²SCAN+rVV10, with Löwdin's projections of the states", "program": "our DFT code", "known_error": "In our tests on 61 crystals, our DFT code and VASP agreed within 0.05 eV on a centre and 1 point on a share nine times in ten, but another choice of orbitals often changes a share by 10 to 60% of itself, and typically moves a centre by 0.1 eV, or by 0.3 for an early metal's d and 0.7 for a metal's p."}, "notes": ["Our DFT code projects the states on free atoms' orbitals, made orthogonal by Löwdin's method, and our own script averages over energy, so counts and shares are approximate.", "A shell's centre is the mean energy of the middle 80% of its filled states, over all its element's atoms, and its marks are the means around their 10% and 90% points. Its count includes its share of the bonds, so a formally empty shell has one too.", "Energies are from the valence-band top, and states are counted down to −12 eV, or −17 for Cs 5p and Br 4p. A shell may have gaps between its marks, so its centre is a mean and needn't be a level. Weight in a distant band can pull a mark far out, and the centre too.", "The shares of the highest filled and the lowest empty state are means over any states that are degenerate with them. Those within 0.3 eV can differ, since a flatter band nearby can outweigh that state.", "The rest of the states lies in shells that aren't named, such as most elements' outer s, or in no orbital, as between the atoms. Most metals' empty p shells aren't projected on, so their neighbours' counts and shares take in part of that weight.", "The empty d shell of Cs isn't projected on, so the other atoms' shares take in part of that weight.", "These states are calculated without spin–orbit coupling, which would split Au 5d, Br 4p and Cs 5p.", "The remaining notes are on the crystal's structure and ground state.", "In our tests on compounds of Rh, Ir, Pd, Pt or Au with oxygen or a halogen, the gap in r²SCAN+rVV10 was typically 30 to 50% narrower than HSE06's, which may itself be too wide."], "structure": {"cell": {"a": 7.619, "b": 15.899, "c": 18.333, "beta": 93.95}, "sites": [["Cs", "4e", 0.2381, 0.0186, 0.4024], ["Cs", "4e", 0.2557, 0.1335, 0.9257], ["Cs", "4e", 0.2544, 0.7292, 0.3267], ["Au", "4e", 0.2443, 0.5027, 0.6706], ["Au", "4e", 0.2619, 0.688, 0.0682], ["Br", "4e", 0.0131, 0.5637, 0.7405], ["Br", "4e", 0.018, 0.0665, 0.0899], ["Br", "4e", 0.0241, 0.7025, 0.1505], ["Br", "4e", 0.069, 0.1712, 0.5677], ["Br", "4e", 0.2381, 0.2364, 0.6812], ["Br", "4e", 0.2559, 0.6601, 0.5436], ["Br", "4e", 0.262, 0.5365, 0.0926], ["Br", "4e", 0.4016, 0.1941, 0.2924], ["Br", "4e", 0.471, 0.5744, 0.7492], ["Br", "4e", 0.4741, 0.0571, 0.0982], ["Br", "4e", 0.5002, 0.6715, 0.9858]], "relaxed_in": "r²SCAN+rVV10", "starting_structure": "a measured one from the Crystallography Open Database"}, "values": {"filled_shells": {"Cs 5p": {"electrons_per_atom": 6.0, "centre_eV": -6.52, "lower_mark_eV": -6.6, "upper_mark_eV": -6.2}, "Au 5d": {"electrons_per_atom": 9.2, "centre_eV": -3.71, "lower_mark_eV": -5.1, "upper_mark_eV": -1.3}, "Br 4p": {"electrons_per_atom": 5.4, "centre_eV": -1.44, "lower_mark_eV": -4.1, "upper_mark_eV": -0.2}}, "shares_within_0.3_eV_of_the_valence_band_top_percent": {"Br 4p": 95, "Au 5d": 4, "the rest": 1}, "shares_within_0.3_eV_of_the_conduction_band_bottom_percent": {"Br 4p": 70, "Au 5d": 27, "the rest": 4}, "shares_of_the_highest_filled_state_percent": {"Br 4p": 97, "Au 5d": 2, "the rest": 1}, "shares_of_the_lowest_empty_state_percent": {"Br 4p": 68, "Au 5d": 28, "the rest": 4}}, "ground_state": {"method": "r²SCAN+rVV10", "program": "our DFT code", "energy_above_hull_meV_per_atom": 0, "magnetic_order": "none"}, "notes_on_the_results": {"notes": ["The highest energy at which Cs 5p holds most of the states is −6.35 eV, and the next band begins 0.95 eV above that."]}, "run_times": {"this_property": ["Our DFT code, r²SCAN+rVV10 single point with density of states (64 atoms, 36 k-points, 96-point k-mesh for the density of states): 20 min on 16 vCPUs (Intel Xeon)."]}}